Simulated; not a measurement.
{"formula": "SrAuZn2Si", "space_group": "Imm2", "property": "Mössbauer parameters", "of": {"nucleus": "197Au"}, "method": {"name": "r²SCAN", "program": "dft", "known_error": "Those of linear gold(I) were 11 to 38% too small, and those of square-planar gold(III) up to 1.9 mm/s off, most of all where the measured one is near zero."}, "notes": ["Spin–orbit coupling is left out, which can move the gradients at and beside Au. In our tests it moved some heavy elements' by next to nothing, and Bi's in Bi₂Se₃ by over half.", "Where the asymmetry is near 1, the signs and Vzz's axis say little.", "The line was fitted to shifts from −1.47 to +2.45 mm/s, so one outside that range may be further off."], "values": {"sites": {"Au": {"isomer_shift_mm_per_s": null, "quadrupole_splitting_mm_per_s": 1.73, "Vzz_1e21_V_per_m2": 14.3, "asymmetry": 0.96, "Vzz_axis": "along a"}}}, "structure": {"cell": {"a": 4.316, "b": 4.386, "c": 10.48}, "sites": [["Sr", "2a", 0, 0, 0], ["Au", "2b", 0, 0.5, 0.2572], ["Zn", "2a", 0, 0, 0.612], ["Zn", "2b", 0, 0.5, 0.7514], ["Si", "2a", 0, 0, 0.3765]], "relaxed_in": "r²SCAN", "starting_structure": "a calculated one from the Alexandria database"}, "ground_state": {"method": "r²SCAN", "program": "dft", "energy_above_hull_meV_per_atom": 63, "magnetic_order": "none"}, "notes_on_the_results": {"notes": ["The parameters are for atoms at rest. Velocities are for the γ ray of 77.3 keV. The splitting has the sign of eQVzz, for the ground level's tabulated quadrupole moment Q of +547 mb (Stone, IAEA, INDC(NDS)-0833, 2021).", "At Au the isomer shift comes out as +3.41 mm/s.", "By Löwdin's projections in the DFT code, Au's d orbitals hold 9.66 electrons, and dxy + dx²−y² − (dxz + dyz)/2 − dz² is −0.06, with z along the axis of Vzz. These counts move charge from anions to cations, so they compare only between sites with like neighbours, and to about 0.03 electron. A positive imbalance makes Vzz more positive, but uneven p orbitals, which aren't counted, often outweigh it.", "The isomer shift is against a source in Pt, from the density at the nucleus by a straight line that is fitted to the measured shifts of 12 sites. It misses those by nearly a fifth of their range, so the shift isn't given as a value."]}, "run_times": {"this_property": ["r²SCAN single point with electric field gradients (5 atoms, 4,000 k-points): 87 s on 4 vCPUs (Intel Xeon).", "r²SCAN single point with electric field gradients on a coarser k-mesh as a check (5 atoms, 1,944 k-points): 68 s on 4 vCPUs (Intel Xeon).", "r²SCAN single point (5 atoms, 864 k-points): 47 s on 4 vCPUs (Intel Xeon).", "Together these used 13 vCPU-minutes."]}}